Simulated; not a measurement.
{"defect": "interstitial F", "place": "1.1 Å into the amorphous InGaZnO₄ from interface 1, amorphous InGaZnO₄ under amorphous Al₂O₃", "stack": "amorphous Al₂O₃ on amorphous InGaZnO₄", "series": ["interstitial F in a stack of amorphous Al₂O₃ on amorphous InGaZnO₄, by its depth at interface 1, amorphous InGaZnO₄ under amorphous Al₂O₃"], "model": "The clean cell has 270 atoms and is 11.0 × 11.0 Å in the plane. It repeats 14 Å of amorphous InGaZnO₄ and 11 Å of amorphous Al₂O₃, with no vacuum. The periodic stack has 14 Å of amorphous InGaZnO₄ and 11 Å of amorphous Al₂O₃, with two abrupt interfaces and no hydrogen. Both glasses were melted and quenched together, with walls to keep their cations from mixing, on the learned potential NEP89, and then annealed on the learned potential PET-MAD, while a restraint kept the layers from polarising along the normal. This one was chosen from 8 that r²SCAN relaxed, by their energies, gaps, built-in fields and odd coordinations. r²SCAN aged it by keeping whichever of 630 local disturbances lowered it, and relaxed its atoms and its period at a fixed area. The disorder of so small a cell leaves a built-in field of about 0.4 V/nm in the amorphous InGaZnO₄, in r²SCAN. It is one model of many possible local structures.", "method": "Plane-wave PAW DFT in our DFT code, with waves that fade out about a cutoff of 510 eV and end at 561, the one k-point (¼, ¼, ¼) and 0.01 eV of Gaussian smearing. The meta-GGA r²SCAN and the screened hybrid HSE06 each relaxed all the atoms, at a fixed lattice. The learned potential PET-MAD, which knows no charge, relaxed 78 starts near this site and proposed 32 forms. Rough neutral single points, and then the relaxed states' orbitals, suggested which charges could be stable with the Fermi level between about 0.0 and 4.2 eV on HSE06's scale below. No charge past ±4 was tried, nor past ±2 in a cell that differs from the clean one only by an O atom or an added H. r²SCAN relaxed the likeliest forms, and some that were built by rule, with the charge +4, +3, +2, +1, 0 or −1. In each charge that it held, it also relaxed any new form among the lowest two that another learned potential found from those forms and 32 or more distortions. That search had two rounds, whose starts and forms are counted together, repeats included. The second had more and other distortions, and handed up to twice as many forms to r²SCAN. In the end, in the model of the images, one Gaussian and its dipole were replaced, unless that gave a lower energy, by three Gaussian charges of either sign, at the defect's centre and 4 Å above and below it, which add up to its own and are fitted to the far atoms' potential. The forms were then ranked again. HSE06 relaxed the lowest of them and further starts, with the charge +4, +3, +2, +1, 0 or −1. Each charge's lowest state was then solved again, in every functional, with a free spin and a search for lower electronic states. A charge counts only if it stays at the defect. Its periodic images are removed by this study's own solution of Komsa and Pasquarello's model, with a Gaussian charge and a fitted dipole between layers of calculated permittivity, lined up at the far atoms. As a check, HSE06 relaxed each state again in a cell of twice the area, without that search. A layer's band edges are calculated apart, in the same functional on a k-mesh, and lined up by the potential at its inner atoms. They are the bulk material's, and lack a thin layer's confinement, though a monolayer's are those of the lone sheet. A crystal's have r²SCAN's shift from spin–orbit coupling, which nothing else has, and a glass's lie in the tails of its bands. No energy has vibrations or temperature.", "known_errors": "Against 10 measured levels of dangling bonds at Si and SiC under SiO₂, HSE06 was 0.58 eV off on average (28% of the gap). That failed our check, as it did no better between like cases than predicting no change. On Si its +1/0 levels were on average 0.31 eV too low (28%), and its 0/−1 levels 0.13 eV too high (12%). On SiC those of a C adatom over a second-layer C, which may not be the measured centre, were 2.01 eV too high (62%). Against 46 measured levels of main-group defects in bulk crystals, placed in the middle of such stacks' channels, HSE06 gave a value for 43, and was 0.13 eV off on average (7% of the gap). That missed our marks, but beat predicting no change between like cases. Against 24 measured levels of transition metals placed likewise, HSE06 was 0.18 eV off on average (13% of the gap). That passed our check. Against 9 measured levels in insulators, which are less surely assigned, HSE06 gave a value for 7, and was 0.54 eV off on average (8% of the insulator's calculated gap), mostly too low. That missed our marks, but beat predicting no change between like cases. Against 36 measured valence offsets at insulators, HSE06 was 0.73 eV off on average (36% of their size), mostly too low. That missed our marks, but beat predicting no change between like cases. HSE06's isotropic hyperfine couplings were a median of 22% from 9 measured ones. That missed our marks, but beat predicting no change between like cases. This stack's HSE06 barrier for holes from amorphous InGaZnO₄ into amorphous Al₂O₃, as a mean over its interfaces, is 1.21 eV (127%) under one laboratory's measurement, and has the opposite sign, so which side's band edge is the higher is probably wrong here. A 4×4 k-mesh moved r²SCAN's formation energies of seven defects by up to 0.03 eV (about 1%) in a stack on Si that is 12 Å wide, and a Si vacancy's by 0.18 eV (about 5%) in one of 11 Å. The search for forms had one round unless the method says two, and it can miss a lower one, above all in a glass. After one round, a harder search put some charge over 0.1 eV lower in r²SCAN in 18 of 70 random defects, by 0.55 eV on average (19% of those formation energies) and up to 1.3. After two, a third round did so in 8 of 50 others, by 0.47 eV on average (23% of those formation energies) and up to 1.0. A state with fewer than two unpaired electrons had our DFT code's light search for lower electronic states, and its standard one lowered none of 180 such states. In 139 defects, VASP's r²SCAN levels on the same structures differed by 0.02 eV on average (0.8% of the first layer's HSE06 gap).", "notes": ["In HSE06 these atoms have left their sites in the clean stack, by up to 2.7 Å: in charge +3, O216 and O266; in charge +2 and +1, O216. The energies and levels of such a charge include that rearrangement.", "In charge +3 the atoms ended in different forms in HSE06 and r²SCAN, so part of their difference is one of structure.", "In HSE06's charge +3 and −1 the stack has rebonded well beyond the defect, and an atom over 5 Å away has moved by over 1 Å. Its energy and levels include that rearrangement.", "In HSE06's charge +3, +2 and +1 the stack's own anions have bonded to each other (O216–O266), which takes two holes. A level that makes such a bond may be the stack's own, and the search reaches it beside only some defects.", "In HSE06's charge +3, +2 and +1 the added atom has pushed one of the stack's own over 2 Å away. The place given is the added atom's, and the trap may lie several Å from it.", "In a cell of twice the area, charge +3 and −1 relaxed to other bonds, which is part of its change there.", "A level within about 1 eV of an edge of amorphous InGaZnO₄ may be that of a carrier which the glass traps by itself, beside the defect.", "In HSE06 the valence band of amorphous Al₂O₃ reaches into the gap of amorphous InGaZnO₄, to 0.40 eV, so a level or a Fermi level under that lies in that band."], "conventions": "Edges, levels and orbitals count from each functional's own valence edge of amorphous InGaZnO₄, where that layer comes nearest to the defect. A formation energy has the Fermi level there, and exchanges atoms with F₂ molecules. Atoms keep their numbers in the clean stack. The near atoms' places count from the defect's centre, with z across the layers. Each is at its periodic image nearest that, so a bond may cross the cell's edge. An IAO charge is an atom's charge in our DFT code's intrinsic atomic orbitals. A distortion includes any shift of whole layers against each other, which so small a cell can exaggerate.", "band_edges_eV": {"HSE06": {"amorphous InGaZnO₄": {"valence": 0.0, "conduction": 2.62}, "amorphous Al₂O₃": {"valence": 0.4, "conduction": 5.84}}, "HISS": {"amorphous InGaZnO₄": {"valence": 0.0, "conduction": 3.55}, "amorphous Al₂O₃": {"valence": 0.33, "conduction": 6.84}}, "TASK": {"amorphous InGaZnO₄": {"valence": 0.0, "conduction": 2.47}, "amorphous Al₂O₃": {"valence": 0.3, "conduction": 6.42}}, "r²SCAN": {"amorphous InGaZnO₄": {"valence": 0.0, "conduction": 1.51}, "amorphous Al₂O₃": {"valence": 0.37, "conduction": 4.74}}}, "lowest held charges as the Fermi level rises through the gap of amorphous InGaZnO₄": {"HSE06": ["+3", "+2", "+1", "−1"], "HISS": ["+3", "+1", "−1"], "TASK": ["+3", "−1"], "r²SCAN": ["+3", "+2", "+1", "−1"]}, "charge_transition_levels": [{"charges": "+3/+2", "eV": {"HSE06": 1.2, "HISS": 1.7, "TASK": 0.76, "r²SCAN": 0.25}, "against amorphous InGaZnO₄": {"in the gap": ["HSE06", "HISS", "TASK", "r²SCAN"]}, "in_HSE06": {"both_charges_can_be_the_lowest": true, "mass_weighted_distortion_angstrom_root_u": 18.2, "note": "The two charges differ in their bonds, so the distortion and any relaxation energy include that rebonding, which may have a barrier.", "from the edges of amorphous InGaZnO₄, eV": {"over_valence": 1.2, "under_conduction": 1.42}, "from the edges of amorphous Al₂O₃, eV": {"over_valence": 0.8, "under_conduction": 4.63}, "eV in a cell of twice the area": 1.13}}, {"charges": "+2/+1", "eV": {"HSE06": 1.22, "HISS": 1.7, "TASK": 0.36, "r²SCAN": 0.35}, "against amorphous InGaZnO₄": {"in the gap": ["HSE06", "HISS", "TASK", "r²SCAN"]}, "in_HSE06": {"both_charges_can_be_the_lowest": true, "note": "The two charges differ in their bonds, so the distortion and any relaxation energy include that rebonding, which may have a barrier.", "from the edges of amorphous InGaZnO₄, eV": {"over_valence": 1.22, "under_conduction": 1.4}, "from the edges of amorphous Al₂O₃, eV": {"over_valence": 0.83, "under_conduction": 4.61}, "at the fixed atoms of charge +2": {"vertical_level_eV": 3.12, "relaxation_energy_eV": 1.89}, "eV in a cell of twice the area": 1.25}}, {"charges": "+1/0", "eV": {"HSE06": 2.1, "HISS": 2.88, "TASK": 0.62, "r²SCAN": 0.84}, "against amorphous InGaZnO₄": {"in the gap": ["HSE06", "HISS", "TASK", "r²SCAN"]}, "in_HSE06": {"both_charges_can_be_the_lowest": false, "mass_weighted_distortion_angstrom_root_u": 18.1, "note": "The two charges differ in their bonds, so the distortion and any relaxation energy include that rebonding, which may have a barrier.", "from the edges of amorphous InGaZnO₄, eV": {"over_valence": 2.1, "under_conduction": 0.53}, "from the edges of amorphous Al₂O₃, eV": {"over_valence": 1.7, "under_conduction": 3.74}, "eV in a cell of twice the area": 2.2}}, {"charges": "+1/−1", "eV": {"HSE06": 1.55, "HISS": 2.18, "TASK": 0.27, "r²SCAN": 0.55}, "against amorphous InGaZnO₄": {"in the gap": ["HSE06", "HISS", "TASK", "r²SCAN"]}, "in_HSE06": {"both_charges_can_be_the_lowest": true, "mass_weighted_distortion_angstrom_root_u": 23.9, "note": "The two charges differ in their bonds, so the distortion and any relaxation energy include that rebonding, which may have a barrier.", "from the edges of amorphous InGaZnO₄, eV": {"over_valence": 1.55, "under_conduction": 1.07}, "from the edges of amorphous Al₂O₃, eV": {"over_valence": 1.15, "under_conduction": 4.29}, "eV in a cell of twice the area": 1.56}}, {"charges": "0/−1", "eV": {"HSE06": 1.0, "HISS": 1.48, "TASK": -0.08, "r²SCAN": 0.26}, "against amorphous InGaZnO₄": {"in the gap": ["HSE06", "HISS", "r²SCAN"], "under the valence edge": ["TASK"]}, "in_HSE06": {"both_charges_can_be_the_lowest": false, "mass_weighted_distortion_angstrom_root_u": 22.9, "note": "The two charges differ in their bonds, so the distortion and any relaxation energy include that rebonding, which may have a barrier.", "from the edges of amorphous InGaZnO₄, eV": {"over_valence": 1.0, "under_conduction": 1.62}, "from the edges of amorphous Al₂O₃, eV": {"over_valence": 0.6, "under_conduction": 4.83}, "at the fixed atoms of charge 0": {"vertical_level_eV": 2.69, "relaxation_energy_eV": 1.69}, "eV in a cell of twice the area": 0.92}}], "U = E(q+1) + E(q−1) − 2E(q), in eV, by q": {"+2": {"HSE06": 0.02, "HISS": -0.01, "TASK": -0.4, "r²SCAN": 0.1}, "+1": {"HSE06": 0.87, "HISS": 1.18, "TASK": 0.25, "r²SCAN": 0.49}, "0": {"HSE06": -1.1, "HISS": -1.39, "TASK": -0.69, "r²SCAN": -0.58}}, "charge_states": [{"charge": "+3", "formation_energy_eV": {"HSE06": -5.08, "HISS": -6.87, "r²SCAN": -2.42}, "in_HSE06": {"net_spin_moment_mu_B": 2, "atoms": [{"atom": "F271", "bonds_angstrom": {"Ga11": 1.88, "Zn47": 2.036}, "bond_angles_degrees": [122.0], "iao_charge": -0.57}, {"atom": "O266", "bonds_angstrom": {"O216": 1.187}, "iao_charge": 0.05, "iao_charge_in_the_clean_stack": -1.01}, {"atom": "O216", "bonds_angstrom": {"O266": 1.187}, "iao_charge": 0.05, "iao_charge_in_the_clean_stack": -0.97}, {"atom": "Ga3", "bonds_angstrom": {"O268": 1.795, "O138": 1.852, "O103": 1.858, "O74": 1.925}, "bond_angles_degrees": [88.8, 105.2, 109.2, 110.4, 118.0, 120.3], "iao_charge": 1.06, "iao_charge_in_the_clean_stack": 0.99}, {"atom": "Ga6", "bonds_angstrom": {"O258": 1.836, "O224": 1.851, "O103": 1.868, "O85": 1.873}, "bond_angles_degrees": [94.9, 101.7, 111.8, 112.9, 115.4, 118.2], "iao_charge": 1.05, "iao_charge_in_the_clean_stack": 1.07}, {"atom": "Ga11", "bonds_angstrom": {"O193": 1.78, "O106": 1.811, "O101": 1.86, "F271": 1.88}, "bond_angles_degrees": [92.0, 96.3, 107.5, 111.0, 118.5, 124.5], "iao_charge": 1.16, "iao_charge_in_the_clean_stack": 1.11}, {"atom": "Ga13", "bonds_angstrom": {"O245": 1.82, "O85": 1.827, "O129": 1.839, "O95": 1.861}, "bond_angles_degrees": [96.4, 103.2, 105.5, 111.0, 115.9, 123.2], "iao_charge": 1.05, "iao_charge_in_the_clean_stack": 1.02}, {"atom": "O258", "bonds_angstrom": {"Ga6": 1.836, "In23": 2.036, "Zn50": 2.05}, "bond_angles_degrees": [90.3, 107.7, 135.9], "iao_charge": -0.92, "iao_charge_in_the_clean_stack": -0.93}], "new_bonds_angstrom": {"Ga6–O258": 1.84, "Ga11–F271": 1.88, "Zn44–O104": 2.23, "Zn47–O240": 2.05, "Zn47–F271": 2.04, "Zn60–O126": 2.11, "O216–O266": 1.19}, "broken_bonds_angstrom": {"Ga3–O266": 4.51, "Ga6–O266": 3.17, "Ga11–O216": 3.5, "Ga13–O258": 3.36, "In29–O104": 3.05, "Zn44–O138": 2.96, "Zn47–O216": 3.47, "Zn47–O266": 4.18, "Zn59–O266": 3.26, "Zn60–O129": 2.73, "Al179–O216": 3.46}, "largest_move_of_a_host_atom_angstrom": {"within 5 Å": 2.68, "beyond": 1.01}, "hirshfeld_spins": {"O266": 0.95, "O216": 0.94}, "hyperfine_couplings_MHz": [{"atom": "O216", "isotope": "O-17", "isotropic": -40.5, "principal_values": [-96.4, -78.1, 53.1]}, {"atom": "O266", "isotope": "O-17", "isotropic": -41.2, "principal_values": [-95.5, -80.5, 52.5]}, {"atom": "F271", "isotope": "F-19", "isotropic": 7.0, "principal_values": [0.6, 1.2, 19.3]}, {"atom": "Ga6", "isotope": "Ga-69", "isotropic": -5.9, "principal_values": [-6.7, -6.7, -4.2]}], "included_correction_for_periodic_images_eV": 0.86, "near_atoms_angstrom": {"Zn47": [-0.4, 1.42, 0.89], "O246": [-1.02, 1.33, -0.82], "F271": [1.55, 0.85, 0.74], "Ga11": [2.04, -0.96, 0.57], "O193": [1.36, -1.67, -0.92], "Ga18": [-1.15, 0.07, -2.13], "O253": [-1.76, -1.5, -1.41], "O240": [-0.79, 0.51, 2.69], "O101": [1.36, -1.52, 2.21], "O204": [-2.73, -0.34, 1.23], "O216": [1.97, 1.77, -1.62], "O266": [2.5, 0.81, -2.06], "O85": [0.27, 0.59, -3.28], "Ga8": [-2.93, -1.66, 0.0], "Al164": [0.7, -0.24, 3.34], "O226": [0.17, 2.73, 2.32], "O106": [3.79, -0.57, 0.81], "O103": [-0.68, 3.48, -2.4], "O129": [-0.5, -1.97, -3.83], "Ga6": [0.27, 2.43, -3.62], "O268": [-0.74, 4.31, 0.46], "Ga13": [0.58, -0.68, -4.55], "Ga3": [0.13, 4.53, -1.1], "O74": [-0.54, -4.67, -1.18], "O245": [2.25, -1.38, -4.38], "O138": [1.97, 4.69, -1.05], "O224": [1.97, 3.1, -3.93], "O258": [-0.24, 2.48, -5.39], "O95": [0.37, -0.36, -6.38], "Zn50": [1.73, 2.57, -5.96], "In23": [-1.2, 1.22, -6.67]}}, "change of HSE06's formation energy in a cell of twice the area, eV": -0.04, "higher_forms_without_the_electronic_search": {"HSE06": [{"eV_higher": 0.07, "net_spin_moment_mu_B": 2, "new_bonds_angstrom": {"Ga6–O258": 1.88, "Ga11–F271": 1.88, "Zn44–O104": 2.15, "Zn47–O268": 2.02, "Zn47–F271": 2.07, "O216–O266": 1.19}, "broken_bonds_angstrom": {"Ga3–O266": 4.4, "Ga6–O266": 3.04, "Ga11–O216": 3.55, "Ga12–O268": 2.58, "In29–O104": 2.94, "Zn44–O138": 2.81, "Zn47–O216": 3.21, "Zn47–O266": 4.0, "Zn59–O266": 3.17, "Al179–O216": 3.41}}], "r²SCAN": [{"eV_higher": 0.15, "net_spin_moment_mu_B": 2, "new_bonds_angstrom": {"Ga6–O258": 1.89, "Ga11–F271": 1.89, "Zn44–O104": 2.19, "Zn47–O240": 2.08, "Zn47–F271": 2.02, "O216–O266": 1.21}, "broken_bonds_angstrom": {"Ga3–O266": 4.43, "Ga6–O266": 3.06, "Ga11–O216": 3.61, "In29–O104": 2.87, "Zn44–O138": 2.85, "Zn47–O216": 3.47, "Zn47–O266": 4.06, "Zn59–O266": 3.15, "Al179–O216": 3.39}}, {"eV_higher": 0.85, "net_spin_moment_mu_B": 0, "new_bonds_angstrom": {"Ga6–O258": 1.84, "Ga11–F271": 1.89, "Zn44–O104": 2.14, "Zn47–O268": 2.04, "Zn47–F271": 2.08, "Zn60–O126": 2.23, "O216–O266": 1.27}, "broken_bonds_angstrom": {"Ga3–O266": 4.77, "Ga6–O266": 3.24, "Ga11–O216": 3.88, "Ga12–O268": 2.54, "Ga13–O258": 3.23, "In29–O104": 3.09, "Zn44–O138": 2.98, "Zn47–O216": 3.83, "Zn47–O266": 4.57, "Zn50–O224": 2.36, "Zn59–O266": 3.11, "Al179–O216": 3.72}}, {"eV_higher": 0.95, "net_spin_moment_mu_B": 0, "new_bonds_angstrom": {"Ga6–O258": 1.92, "Ga11–F271": 1.87, "Zn47–O268": 2.21, "Zn47–F271": 2.16, "O216–O266": 1.3}, "broken_bonds_angstrom": {"Ga3–O266": 3.04, "Ga6–O266": 2.71, "Ga11–O216": 4.2, "Zn47–O266": 3.06, "Al179–O216": 3.45}}]}}, {"charge": "+2", "formation_energy_eV": {"HSE06": -3.88, "HISS": -5.16, "r²SCAN": -2.17}, "in_HSE06": {"net_spin_moment_mu_B": 1, "atoms": [{"atom": "F271", "bonds_angstrom": {"Ga11": 1.844, "Zn47": 2.152}, "bond_angles_degrees": [145.6], "iao_charge": -0.56}, {"atom": "O266", "bonds_angstrom": {"O216": 1.303, "Zn59": 2.155}, "bond_angles_degrees": [98.6], "iao_charge": -0.26, "iao_charge_in_the_clean_stack": -1.01}, {"atom": "O216", "bonds_angstrom": {"O266": 1.303, "Zn47": 2.091}, "bond_angles_degrees": [120.4], "iao_charge": -0.33, "iao_charge_in_the_clean_stack": -0.97}, {"atom": "Ga3", "bonds_angstrom": {"O268": 1.817, "O103": 1.849, "O138": 1.88, "O74": 1.902}, "bond_angles_degrees": [91.3, 91.8, 105.5, 117.0, 120.1, 125.3], "iao_charge": 1.0, "iao_charge_in_the_clean_stack": 0.99}, {"atom": "Ga6", "bonds_angstrom": {"O224": 1.831, "O103": 1.864, "O85": 1.876, "O258": 1.985}, "bond_angles_degrees": [83.5, 90.8, 110.1, 118.8, 119.4, 126.7], "iao_charge": 1.08, "iao_charge_in_the_clean_stack": 1.07}, {"atom": "Ga11", "bonds_angstrom": {"O193": 1.787, "O106": 1.818, "F271": 1.844, "O101": 1.858}, "bond_angles_degrees": [93.3, 97.0, 104.3, 112.9, 120.6, 122.6], "iao_charge": 1.19, "iao_charge_in_the_clean_stack": 1.11}, {"atom": "Zn47", "bonds_angstrom": {"O246": 1.819, "O226": 1.956, "O216": 2.091, "F271": 2.152, "O268": 2.179}, "iao_charge": 1.55, "iao_charge_in_the_clean_stack": 1.54}, {"atom": "Al179", "bonds_angstrom": {"O112": 1.732, "O134": 1.753, "O62": 1.787, "O106": 1.794}, "bond_angles_degrees": [92.8, 100.4, 101.3, 109.6, 110.2, 139.2], "iao_charge": 1.31, "iao_charge_in_the_clean_stack": 1.26}], "new_bonds_angstrom": {"Ga6–O258": 1.98, "Ga11–F271": 1.84, "Zn47–O268": 2.18, "Zn47–F271": 2.15, "O216–O266": 1.3}, "broken_bonds_angstrom": {"Ga3–O266": 2.84, "Ga6–O266": 2.4, "Ga11–O216": 4.18, "Zn47–O266": 2.97, "Al179–O216": 3.41}, "largest_move_of_a_host_atom_angstrom": {"within 5 Å": 2.51, "beyond": 0.18}, "hirshfeld_spins": {"O266": 0.5, "O216": 0.41}, "hyperfine_couplings_MHz": [{"atom": "O266", "isotope": "O-17", "isotropic": -50.2, "principal_values": [-239.1, 42.0, 46.5]}, {"atom": "O216", "isotope": "O-17", "isotropic": -42.4, "principal_values": [-199.7, 34.2, 38.4]}, {"atom": "F271", "isotope": "F-19", "isotropic": 20.1, "principal_values": [9.2, 10.3, 40.9]}, {"atom": "Ga3", "isotope": "Ga-69", "isotropic": -10.9, "principal_values": [-12.9, -12.1, -7.6]}], "included_correction_for_periodic_images_eV": 0.34, "near_atoms_angstrom": {"F271": [1.48, 0.77, 0.73], "O246": [-1.23, 1.36, -0.68], "Zn47": [-0.11, 2.2, 0.48], "Ga18": [-1.11, 0.1, -1.97], "Ga11": [1.96, -1.0, 0.58], "O193": [1.34, -1.77, -0.91], "O253": [-1.75, -1.52, -1.39], "O85": [0.53, 0.49, -2.79], "O240": [-0.84, 0.47, 2.78], "O101": [1.35, -1.54, 2.25], "O204": [-2.8, -0.4, 1.25], "Al164": [0.66, -0.23, 3.33], "Ga8": [-2.98, -1.66, -0.03], "O216": [1.63, 3.07, -0.29], "O226": [0.18, 2.75, 2.33], "O266": [2.1, 2.7, -1.44], "O106": [3.72, -0.65, 0.85], "Ga6": [0.6, 2.3, -3.27], "O103": [-0.54, 3.5, -2.4], "Al179": [4.1, 1.1, 1.0], "O268": [-0.66, 4.31, 0.4], "O112": [4.35, 1.51, -0.67], "O74": [-0.66, -4.54, -1.19], "O62": [3.53, 2.53, 1.91], "Ga3": [0.13, 4.73, -1.18], "O258": [0.11, 1.62, -5.06], "Zn59": [4.15, 3.31, -1.17], "O224": [2.03, 3.2, -3.97], "O134": [-5.36, 0.79, 1.77], "O138": [1.86, 5.46, -1.22]}}, "change of HSE06's formation energy in a cell of twice the area, eV": -0.11, "higher_forms_without_the_electronic_search": {"HSE06": [{"eV_higher": 0.09, "net_spin_moment_mu_B": 1, "new_bonds_angstrom": {"Ga6–O258": 1.97, "Ga11–F271": 1.85, "Zn47–O268": 2.13, "Zn47–F271": 2.17, "Zn59–O216": 2.05, "O216–O266": 1.3}, "broken_bonds_angstrom": {"Ga3–O266": 2.37, "Ga6–O266": 2.4, "Ga11–O216": 4.27, "Zn47–O216": 2.77, "Zn59–O266": 3.02, "Al179–O216": 3.06}}], "r²SCAN": [{"eV_higher": 0.05, "net_spin_moment_mu_B": 1, "new_bonds_angstrom": {"Ga6–O258": 1.97, "Ga11–F271": 1.86, "Zn47–O268": 2.17, "Zn47–F271": 2.16, "Zn59–O216": 2.05, "O216–O266": 1.33}, "broken_bonds_angstrom": {"Ga6–O266": 2.4, "Ga11–O216": 4.3, "Zn47–O216": 2.79, "Zn59–O266": 3.05, "Al179–O216": 3.05}}, {"eV_higher": 0.12, "net_spin_moment_mu_B": 1, "new_bonds_angstrom": {"Ga6–O216": 2.06, "Ga6–O258": 1.99, "Ga11–F271": 1.88, "Zn47–O268": 2.06, "Zn47–F271": 2.1, "O216–O266": 1.33}, "broken_bonds_angstrom": {"Ga6–O266": 2.87, "Ga11–O216": 3.71, "Ga12–O268": 2.42, "Zn47–O216": 2.95, "Zn47–O266": 2.61, "Al179–O216": 3.6}}, {"eV_higher": 0.3, "net_spin_moment_mu_B": 1, "new_bonds_angstrom": {"Ga6–O258": 1.93, "Ga11–F271": 1.84, "Zn47–O268": 2.06, "Zn47–F271": 2.1, "O216–O266": 1.32}, "broken_bonds_angstrom": {"Ga3–O266": 2.38, "Ga6–O266": 2.78, "Ga11–O216": 3.35, "Ga12–O268": 2.44, "Zn47–O266": 2.86, "Al179–O216": 2.75}}, {"eV_higher": 0.4, "net_spin_moment_mu_B": 1, "new_bonds_angstrom": {"Ga6–O216": 2.23, "Ga6–O258": 2.01, "Ga11–F271": 1.88, "In31–O266": 2.47, "Zn44–O104": 2.11, "Zn47–O268": 2.03, "Zn47–F271": 2.06, "Zn59–O216": 2.27, "O82–Al176": 2.23, "O216–O266": 1.32}, "broken_bonds_angstrom": {"Ga3–O266": 4.78, "Ga6–O266": 2.91, "Ga11–O216": 3.63, "Ga12–O268": 2.57, "In29–O104": 2.89, "Zn44–O138": 2.88, "Zn47–O216": 3.63, "Zn47–O266": 4.41, "Zn59–O266": 2.99, "O82–Al149": 2.65, "Al179–O216": 3.48}}]}}, {"charge": "+1", "formation_energy_eV": {"HSE06": -2.65, "HISS": -3.47, "r²SCAN": -1.82}, "in_HSE06": {"net_spin_moment_mu_B": 0, "atoms": [{"atom": "F271", "bonds_angstrom": {"Ga11": 1.849, "Zn47": 2.108}, "bond_angles_degrees": [142.5], "iao_charge": -0.56}, {"atom": "Ga3", "bonds_angstrom": {"O268": 1.85, "O103": 1.879, "O138": 1.94, "O74": 1.96, "O216": 1.991}, "iao_charge": 1.01, "iao_charge_in_the_clean_stack": 0.99}, {"atom": "O266", "bonds_angstrom": {"O216": 1.437, "Ga6": 2.001, "Zn59": 2.023}, "bond_angles_degrees": [102.2, 116.1, 139.0], "iao_charge": -0.55, "iao_charge_in_the_clean_stack": -1.01}, {"atom": "Ga11", "bonds_angstrom": {"O193": 1.785, "O106": 1.821, "F271": 1.849, "O101": 1.859}, "bond_angles_degrees": [91.6, 97.8, 104.2, 112.4, 120.2, 124.1], "iao_charge": 1.19, "iao_charge_in_the_clean_stack": 1.11}, {"atom": "O216", "bonds_angstrom": {"O266": 1.437, "Ga3": 1.991, "Zn47": 2.002}, "bond_angles_degrees": [95.7, 100.0, 117.3], "iao_charge": -0.54, "iao_charge_in_the_clean_stack": -0.97}, {"atom": "Zn47", "bonds_angstrom": {"O246": 1.825, "O226": 1.96, "O216": 2.002, "F271": 2.108}, "bond_angles_degrees": [81.5, 91.1, 97.1, 105.1, 116.9, 143.8], "iao_charge": 1.56, "iao_charge_in_the_clean_stack": 1.54}, {"atom": "O82", "bonds_angstrom": {"Al172": 1.881, "Al153": 1.903, "Al171": 1.969, "Al176": 2.178}, "bond_angles_degrees": [85.9, 92.0, 92.1, 92.5, 95.8, 175.3], "iao_charge": -0.87, "iao_charge_in_the_clean_stack": -0.87}, {"atom": "Al149", "bonds_angstrom": {"O105": 1.727, "O204": 1.739, "O130": 1.77, "O134": 1.781}, "bond_angles_degrees": [91.1, 99.7, 106.3, 112.5, 120.1, 126.8], "iao_charge": 1.31, "iao_charge_in_the_clean_stack": 1.29}], "new_bonds_angstrom": {"Ga3–O216": 1.99, "Ga6–O258": 2.28, "Ga11–F271": 1.85, "Zn47–F271": 2.11, "O82–Al176": 2.18, "O216–O266": 1.44}, "broken_bonds_angstrom": {"Ga3–O266": 2.65, "Ga11–O216": 4.4, "Zn47–O266": 2.95, "O82–Al149": 2.64, "Al179–O216": 3.69}, "largest_move_of_a_host_atom_angstrom": {"within 5 Å": 2.72, "beyond": 0.32}, "localised_orbitals": [{"eV": 0.13, "spin": "both", "filling": 1.0, "share_on_the_near_atoms": 0.72, "largest_shares": {"O266": 0.38, "O216": 0.25, "O224": 0.06}}], "included_correction_for_periodic_images_eV": 0.09, "near_atoms_angstrom": {"O246": [-1.17, 1.32, -0.69], "F271": [1.57, 0.79, 0.72], "Zn47": [-0.03, 2.14, 0.48], "Ga18": [-1.05, 0.08, -2.0], "Ga11": [2.01, -1.01, 0.6], "O193": [1.38, -1.76, -0.9], "O253": [-1.73, -1.51, -1.37], "O85": [0.61, 0.49, -2.78], "O240": [-0.85, 0.47, 2.79], "O101": [1.35, -1.54, 2.26], "O204": [-2.82, -0.32, 1.26], "Ga8": [-2.94, -1.64, 0.01], "Al164": [0.65, -0.23, 3.34], "O216": [1.43, 3.26, -0.31], "O226": [0.16, 2.75, 2.33], "O266": [2.05, 2.78, -1.51], "Ga6": [0.82, 2.35, -3.02], "O106": [3.77, -0.65, 0.9], "Al172": [-2.52, -0.43, 3.04], "Al149": [-3.82, 1.01, 0.77], "Al153": [-1.49, 2.09, 3.12], "O130": [-3.9, 0.71, -0.97], "O103": [-0.52, 3.5, -2.37], "O105": [-3.32, 2.64, 0.5], "O268": [-0.79, 4.36, 0.45], "O74": [-0.61, -4.58, -1.17], "Ga3": [0.22, 4.65, -1.07], "O82": [-3.21, 1.3, 3.32], "Zn59": [3.99, 3.27, -1.21], "O134": [-5.3, 0.91, 1.76], "O138": [1.91, -5.43, -1.27], "Al171": [-5.03, 0.61, 3.61], "Al176": [-2.81, 1.35, 5.46]}}, "change of HSE06's formation energy in a cell of twice the area, eV": -0.09, "higher_forms_without_the_electronic_search": {"r²SCAN": [{"eV_higher": 0.23, "net_spin_moment_mu_B": 0, "new_bonds_angstrom": {"Ga3–O216": 2.01, "Ga6–O258": 2.19, "Ga11–F271": 1.94, "Zn47–O268": 2.14, "Zn59–O216": 2.04, "Al179–F271": 1.97, "O216–O266": 1.47}, "broken_bonds_angstrom": {"Ga3–O266": 2.79, "Ga11–O216": 4.8, "Zn47–O216": 2.61, "Zn59–O266": 2.88, "Al179–O216": 3.69}}, {"eV_higher": 0.46, "net_spin_moment_mu_B": 0, "new_bonds_angstrom": {"Ga11–F271": 1.83, "Zn47–O268": 2.25, "Zn47–F271": 2.02, "O62–O216": 1.49, "Al192–O216": 1.82}, "broken_bonds_angstrom": {"Ga11–O216": 3.61, "Zn47–O216": 3.4, "O62–Al192": 2.72}}]}}, {"charge": "0", "formation_energy_eV": {"HSE06": -0.56, "HISS": -0.59, "r²SCAN": -0.99}, "in_HSE06": {"net_spin_moment_mu_B": 1, "atoms": [{"atom": "F271", "bonds_angstrom": {"Ga11": 2.023, "Zn47": 2.108, "Ga18": 2.135}, "bond_angles_degrees": [97.2, 98.0, 135.5], "iao_charge": -0.55}, {"atom": "O246", "bonds_angstrom": {"Ga18": 1.937, "Zn47": 2.01, "In40": 2.164}, "bond_angles_degrees": [94.1, 107.5, 156.8], "iao_charge": -0.62, "iao_charge_in_the_clean_stack": -0.97}, {"atom": "O103", "bonds_angstrom": {"Ga6": 1.906, "Ga3": 1.936, "Zn41": 1.938}, "bond_angles_degrees": [94.9, 108.4, 130.7], "iao_charge": -0.78, "iao_charge_in_the_clean_stack": -0.89}, {"atom": "In40", "bonds_angstrom": {"O90": 2.057, "O130": 2.06, "O105": 2.162, "O246": 2.164, "O78": 2.166}, "iao_charge": 1.29, "iao_charge_in_the_clean_stack": 1.29}], "new_bonds_angstrom": {"Ga11–F271": 2.02, "Ga18–F271": 2.13, "Zn47–F271": 2.11, "Al192–O216": 2.05}, "broken_bonds_angstrom": {"In40–O103": 2.94}, "largest_move_of_a_host_atom_angstrom": {"within 5 Å": 0.67, "beyond": 0.17}, "hirshfeld_spins": {"O246": 0.62, "O103": 0.29}, "hyperfine_couplings_MHz": [{"atom": "O246", "isotope": "O-17", "isotropic": -73.5, "principal_values": [-283.5, 31.3, 31.8]}, {"atom": "O103", "isotope": "O-17", "isotropic": -79.2, "principal_values": [-184.9, -26.5, -26.1]}, {"atom": "F271", "isotope": "F-19", "isotropic": 31.6, "principal_values": [-3.6, -2.6, 100.9]}, {"atom": "Ga18", "isotope": "Ga-69", "isotropic": -57.0, "principal_values": [-58.7, -57.5, -54.9]}], "localised_orbitals": [{"eV": 2.27, "spin": "down", "filling": 0.0, "share_on_the_near_atoms": 0.62, "largest_shares": {"O246": 0.56, "O103": 0.25}}], "included_correction_for_periodic_images_eV": 0.0, "near_atoms_angstrom": {"F271": [0.0, 0.0, 0.0], "Ga11": [1.82, -0.72, 0.52], "Zn47": [0.39, 2.05, 0.32], "Ga18": [-1.09, 0.22, -1.82], "O246": [-1.21, 1.91, -0.89], "O193": [1.51, -1.83, -0.91], "O216": [2.03, 1.11, 1.08], "O253": [-1.84, -1.4, -1.42], "O85": [0.53, 0.51, -2.73], "O240": [-0.85, 0.46, 2.79], "O101": [1.38, -1.45, 2.22], "O204": [-2.86, -0.4, 1.23], "Al164": [0.67, -0.2, 3.33], "Ga8": [-3.0, -1.68, -0.03], "O266": [1.54, 2.95, -1.12], "O226": [0.2, 2.72, 2.25], "Ga6": [0.84, 2.34, -2.8], "O78": [-2.37, 0.98, -3.06], "O130": [-4.06, 0.63, -0.77], "O103": [-0.63, 3.47, -2.39], "In40": [-3.21, 2.33, -1.59], "O105": [-3.55, 2.66, 0.52], "Ga3": [0.35, 4.58, -1.14], "O90": [-3.5, 4.0, -2.75], "Zn41": [-1.69, 4.63, -3.52]}}, "change of HSE06's formation energy in a cell of twice the area, eV": 0.01, "higher_forms_without_the_electronic_search": {"r²SCAN": [{"eV_higher": 0.22, "net_spin_moment_mu_B": 1, "new_bonds_angstrom": {"Ga6–O258": 2.16, "Ga11–F271": 2.05, "Ga18–O193": 2.07, "Ga18–F271": 1.87, "O82–Al176": 2.16}, "broken_bonds_angstrom": {"Ga18–O78": 3.94, "O82–Al149": 2.73}}, {"eV_higher": 0.43, "net_spin_moment_mu_B": 1, "new_bonds_angstrom": {"Ga8–O130": 2.07, "In39–O117": 2.31, "Zn44–F271": 2.02, "Al168–F271": 2.0}, "broken_bonds_angstrom": {"In39–O72": 3.03, "Zn44–O138": 2.88}}]}}, {"charge": "−1", "formation_energy_eV": {"HSE06": 0.45, "HISS": 0.9, "r²SCAN": -0.73}, "in_HSE06": {"net_spin_moment_mu_B": 0, "atoms": [{"atom": "F271", "bonds_angstrom": {"Ga18": 1.87, "Ga11": 2.026}, "bond_angles_degrees": [100.5], "iao_charge": -0.5}, {"atom": "Ga18", "bonds_angstrom": {"O253": 1.846, "O246": 1.865, "F271": 1.87, "O85": 1.903, "O193": 2.122}, "iao_charge": 1.12, "iao_charge_in_the_clean_stack": 1.08}, {"atom": "O78", "bonds_angstrom": {"In30": 2.013, "In40": 2.085, "In23": 2.363}, "bond_angles_degrees": [94.1, 113.0, 148.7], "iao_charge": -0.86, "iao_charge_in_the_clean_stack": -0.83}, {"atom": "In40", "bonds_angstrom": {"O246": 2.063, "O78": 2.085, "O90": 2.094, "O130": 2.117, "O103": 2.369}, "iao_charge": 1.24, "iao_charge_in_the_clean_stack": 1.29}, {"atom": "O105", "bonds_angstrom": {"Al149": 1.754, "Al169": 1.766, "Zn47": 2.115, "Al153": 2.208}, "bond_angles_degrees": [79.8, 88.8, 113.6, 115.3, 117.4, 125.4], "iao_charge": -0.96, "iao_charge_in_the_clean_stack": -0.9}, {"atom": "Zn47", "bonds_angstrom": {"O246": 1.863, "O226": 1.99, "O268": 2.038, "O105": 2.115}, "bond_angles_degrees": [77.4, 88.9, 92.8, 99.2, 120.5, 158.3], "iao_charge": 1.56, "iao_charge_in_the_clean_stack": 1.54}, {"atom": "O216", "bonds_angstrom": {"Al192": 1.796, "Ga11": 1.849, "Al179": 1.877}, "bond_angles_degrees": [96.7, 97.6, 138.9], "iao_charge": -0.88, "iao_charge_in_the_clean_stack": -0.97}, {"atom": "O266", "bonds_angstrom": {"Ga6": 1.906, "Ga3": 1.928, "Zn59": 2.007}, "bond_angles_degrees": [94.5, 117.9, 123.6], "iao_charge": -0.96, "iao_charge_in_the_clean_stack": -1.01}], "new_bonds_angstrom": {"Ga6–O258": 2.3, "Ga11–F271": 2.03, "Ga18–O193": 2.12, "Ga18–F271": 1.87, "In23–O78": 2.36, "Zn47–O105": 2.11, "Zn47–O268": 2.04, "Zn60–O126": 2.27, "O82–Al176": 2.0, "O98–Al182": 2.06, "O105–Al153": 2.21, "Al192–O216": 1.8}, "broken_bonds_angstrom": {"Ga18–O78": 4.19, "In40–O105": 3.45, "Zn47–O216": 3.13, "Zn47–O266": 2.97, "Zn60–O68": 2.7, "Zn60–O129": 2.61, "O82–Al149": 2.75, "O98–Al192": 2.59}, "largest_move_of_a_host_atom_angstrom": {"within 5 Å": 1.21, "beyond": 1.37}, "included_correction_for_periodic_images_eV": 0.06, "near_atoms_angstrom": {"F271": [-0.02, -0.23, 0.53], "Ga18": [-0.25, -0.31, -1.33], "O246": [-1.09, 1.35, -1.18], "Ga11": [1.94, -0.72, 0.68], "O193": [1.35, -1.65, -0.92], "Zn47": [-0.73, 2.29, 0.39], "O216": [2.12, 1.1, 0.91], "O253": [-1.65, -1.5, -1.36], "O85": [0.88, 0.45, -2.67], "O240": [-0.93, 0.45, 2.89], "O204": [-2.82, -0.31, 1.21], "O101": [1.44, -1.46, 2.34], "Ga8": [-2.86, -1.68, 0.01], "Al164": [0.61, -0.2, 3.38], "O226": [0.09, 2.68, 2.16], "Al192": [1.85, 2.34, 2.19], "O266": [1.62, 3.1, -1.23], "Ga6": [0.86, 2.34, -2.81], "O105": [-2.7, 2.42, 1.16], "Al149": [-3.76, 1.09, 0.74], "Al153": [-1.57, 2.11, 3.03], "In40": [-2.58, 2.24, -2.29], "O130": [-3.9, 1.19, -1.02], "Al179": [3.99, 1.14, 0.91], "O103": [-0.62, 3.56, -2.48], "O268": [-0.63, 4.32, 0.39], "Ga3": [0.38, 4.57, -1.15], "Zn59": [3.61, 3.32, -1.16], "O78": [-2.54, 1.6, -4.27], "Al169": [-3.22, 3.99, 1.78], "In30": [-3.79, 0.06, -4.62], "O90": [-3.34, 4.14, -2.73], "In23": [-1.31, 1.27, -6.26]}}, "change of HSE06's formation energy in a cell of twice the area, eV": -0.07, "higher_forms_without_the_electronic_search": {"HSE06": [{"eV_higher": 0.17, "net_spin_moment_mu_B": 0, "new_bonds_angstrom": {"Ga6–O258": 2.15, "Ga11–F271": 1.97, "Ga18–O193": 2.15, "Ga18–F271": 1.89, "In23–O78": 2.25, "O82–Al176": 2.09, "Al192–O216": 2.0}, "broken_bonds_angstrom": {"Ga18–O78": 3.97, "In23–O227": 2.84, "O82–Al149": 2.81}}], "r²SCAN": [{"eV_higher": 0.13, "net_spin_moment_mu_B": 0, "new_bonds_angstrom": {"Ga6–O258": 2.15, "Ga11–F271": 1.97, "Ga18–O193": 2.13, "Ga18–F271": 1.9, "In23–O78": 2.37, "O82–Al176": 2.11, "Al192–O216": 2.03}, "broken_bonds_angstrom": {"Ga18–O78": 4.01, "In23–O227": 2.5, "O82–Al149": 2.8}}, {"eV_higher": 0.16, "net_spin_moment_mu_B": 0, "new_bonds_angstrom": {"Ga11–F271": 1.9, "Ga18–F271": 2.2, "Zn47–F271": 2.21, "Al192–O216": 1.95}}, {"eV_higher": 0.38, "net_spin_moment_mu_B": 0, "new_bonds_angstrom": {"In39–O117": 2.23, "Zn44–F271": 1.96, "Al168–F271": 1.95}, "broken_bonds_angstrom": {"In25–O117": 2.54, "In39–O72": 3.1, "Zn44–O138": 2.93, "Al168–O250": 2.7}}, {"eV_higher": 0.54, "net_spin_moment_mu_B": 0, "new_bonds_angstrom": {"Ga11–F271": 2.08, "Zn44–O253": 2.19, "Zn44–F271": 1.94}, "broken_bonds_angstrom": {"Zn44–O138": 3.44, "Zn44–O264": 3.13}}]}}], "charges_tried_and_not_held": {"HSE06": {"+4": "the charge or a change of bonds went elsewhere in the stack"}, "r²SCAN": {"+4": "the charge or a change of bonds went elsewhere in the stack"}}, "agreement_of_the_functionals": {"formation_energies_of_one_sign": "4 of 5"}, "run_times": ["r²SCAN relaxation in our DFT code (270 atoms): 71 s on 16 vCPUs (AMD EPYC).", "search of the defect's forms with the learned potential PET-MAD, 2 runs (271 atoms): 587 to 643 s each on 16 vCPUs (AMD EPYC).", "r²SCAN single point with a search for lower states in our DFT code (270 atoms): 135 s on 16 vCPUs (AMD EPYC).", "r²SCAN rough single points on the proposed forms in our DFT code, 7 runs (271 atoms): 180 to 375 s each on 16 vCPUs (AMD EPYC 9755, Intel Xeon 6975P-C, Intel Xeon Platinum 8259CL).", "r²SCAN relaxation in our DFT code, 37 runs (270 to 271 atoms): 12 to 59 s each on one H100.", "relaxations with a learned potential, and not DFT, 10 runs (271 atoms): 12 to 24 s each on one shared H100.", "r²SCAN single point with a search for lower states in our DFT code, 6 runs (271 atoms): 14 to 39 s each on one H100.", "HSE06 relaxation in our DFT code (270 atoms): 19 s on one H200.", "HSE06 single point with a search for lower states in our DFT code (270 atoms): 35 s on one H200.", "HSE06 relaxation in our DFT code, 14 runs (271 to 541 atoms): 19 to 140 s each on one H100.", "HSE06 single point with a search for lower states in our DFT code, 8 runs (271 atoms): 39 to 204 s each on one H100.", "HISS single point with a search for lower states in our DFT code, 6 runs (270 to 271 atoms): 55 to 191 s each on one H100.", "TASK single point with a search for lower states in our DFT code, 5 runs (271 atoms): 13 to 38 s each on one H100.", "TASK single point with a search for lower states in our DFT code (270 atoms): 129 s on 16 vCPUs (AMD EPYC).", "HSE06 relaxation in our DFT code (540 atoms): 555 s on 60 vCPUs (Intel Xeon)."]}